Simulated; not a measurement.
{"formula": "CsRb2K3F6", "space_group": "C2/m", "property": "spin–orbit splittings at the band edges", "method": {"name": "r²SCAN with spin–orbit coupling", "program": "dft", "known_error": "In our tests on 11 semiconductors with no atom heavier than tellurium, r²SCAN's split-off energies were typically 5% under the measured ones (in Carrier and Wei, arXiv:cond-mat/0403409), while its gaps are usually too narrow, and its spin splittings have had only one test against measurement (Sakano et al., arXiv:1205.3005)."}, "notes": ["The bands, and so the gap, were made self-consistent with spin–orbit coupling, with no atom moved.", "The crystal has an inversion, which with time reversal keeps every level twofold, so no band's spins are split.", "Coordinates of k are in the reciprocal axes of the conventional cell.", "The remaining notes are on the crystal's structure and ground state.", "The gap of a halide in r²SCAN is typically 25 to 35% too narrow, by our tests."], "structure": {"cell": {"a": 17.108, "b": 3.914, "c": 7.859, "beta": 103.58}, "sites": [["Cs", "2a", 0, 0, 0], ["Rb", "4i", 0.3327, 0, 0.6641], ["K", "2c", 0, 0, 0.5], ["K", "4i", 0.3328, 0, 0.169], ["F", "4i", 0.1646, 0, 0.5905], ["F", "4i", 0.1745, 0, 0.0788], ["F", "4i", 0.4965, 0, 0.2717]], "relaxed_in": "r²SCAN", "starting_structure": "a calculated one from the Alexandria database"}, "values": {"r²SCAN_gap_without_the_coupling_eV": 6.44, "r²SCAN_gap_with_the_coupling_eV": 6.42, "valence_top_at": "zone-boundary point k = (0.5, 0.5, 0)", "conduction_bottom_at": "Γ", "valence_spin_splitting_meV": 0, "valence_spin_splitting_coefficient_α_eV_Å": 0, "conduction_spin_splitting_meV": 0, "conduction_spin_splitting_coefficient_α_eV_Å": 0}, "ground_state": {"method": "r²SCAN", "program": "dft", "energy_above_hull_meV_per_atom": 15, "magnetic_order": "none"}, "notes_on_the_results": {"notes": ["Without the coupling, the valence edge at the zone-boundary point k = (0.5, 0.5, 0) has three levels within 121 meV. With it, the second pair of levels there lies 71 meV lower than the first, and the third 173 meV lower. The closest fit to one threefold level has a split-off energy of 108 meV. That doesn't count as a value, since without the coupling another level lies only 110 meV beyond them, and may be among those pairs.", "Without the coupling, the conduction edge isn't a threefold level that lies clear of the other bands, so it gets no split-off energy."]}, "run_times": {"this_property": ["r²SCAN+SOC single point with band energies (12 atoms, 36 k-points, with a search for the band edges over many further k-points): 16 s on 16 vCPUs (Intel Xeon)."]}}